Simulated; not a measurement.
{"formula": "Ca3Ni2Si2", "space_group": "Pbcm", "property": "relaxed structure and formation energy", "method": {"name": "r²SCAN", "program": "dft", "known_error": "On alloys and other crystals with few anions or none in our tests, it missed measured formation enthalpies by 0.05 eV per atom and volumes by 1.5% on average. Its competing phases and elements may have used any of our builds. Put on one zero, their energies agreed within 0.13 meV per atom in nine of ten, but about one magnetic run in fifty ended in another state."}, "notes": ["A learned potential took the relaxation's first steps, and DFT finished it. No distortion of lower symmetry was looked for, except any that an order of spins or orbitals brings, so the crystal may be unstable against one.", "The hull is built from a list of measured and predicted phases of these elements, in the same method. Most of those were relaxed by a learned potential and then loosely by DFT, which in a few left the potential's cell as it was.", "In our tests the cohesive energies of 22 transition metals missed by 0.4 eV per atom on average, and a compound carries its elements' errors in proportion.", "The states at the Fermi level are averaged over about 0.1 eV.", "A label such as Ca1 counts that element's sites, in the structure's order.", "The formation energy is relative to fcc Ca, ferromagnetic fcc Ni and diamond Si.", "Our list of phases has no other structure of this formula, so none was compared."], "values": {"formation_energy_eV_per_atom": -0.53, "energy_above_hull_meV_per_atom": 15, "cohesive_energy_eV_per_atom": 4.09, "band_gap_eV": 0.0, "states_at_fermi_level_per_eV_per_atom": 0.36, "unenhanced_sommerfeld_coefficient_mJ_per_K2_per_mol_of_atoms": 0.85, "density_g_per_cm3": 3.52, "volume_Å3_per_atom": 19.8, "magnetic_order": "none", "dimensions_of_bonding": 3, "is_polar": false, "nearest_neighbours_Å": {"Ni–Si": 2.38, "Ca–Ni": 2.85, "Ca–Si": 2.87}, "neighbours": {"Ca1": "5 Si at 2.87 to 3.21 Å, 4 Ni at 3.08 Å and 6 Ca (2 at 3.46, 2 at 3.53 and 2 at 3.64 Å)", "Ca2": "4 Ni at 2.85 to 3.19 Å, 5 Si at 3.00 to 3.50 Å and 6 Ca at 3.37 to 3.71 Å", "Ni": "3 Si (1 at 2.38, 1 at 2.39 and 1 at 2.43 Å), 1 Ni at 2.51 Å and 6 Ca at 2.85 to 3.19 Å", "Si1": "4 Ni (2 at 2.38 and 2 at 2.39 Å) and 8 Ca at 3.10 to 3.50 Å [distorted icosahedron]", "Si2": "2 Ni at 2.43 Å (120° apart) and 7 Ca at 2.87 to 3.21 Å"}, "lowest_mixture_of_other_formulas": [{"formula": "CaNi2Si", "space_group": "P6_3/mmc", "share_of_atoms": 0.571, "formation_energy_eV_per_atom": -0.546, "structure_is_from": "the Materials Project"}, {"formula": "Ca2Si", "space_group": "Pnma", "share_of_atoms": 0.429, "formation_energy_eV_per_atom": -0.544, "structure_is_from": "the Materials Project"}], "energy_above_that_mixture_meV_per_atom": 15}, "structure": {"cell": {"a": 5.59, "b": 7.841, "c": 12.647}, "sites": [["Ca", "4d", 0.1518, 0.2358, 0.25], ["Ca", "8e", 0.369, 0.6151, 0.6035], ["Ni", "8e", 0.1162, 0.522, 0.0837], ["Si", "4c", 0.0958, 0.25, 0], ["Si", "4d", 0.3153, 0.5836, 0.25]], "relaxed_in": "r²SCAN", "before_relaxation": {"source": "a calculated one from the Alexandria database", "space_group": "Pbcm", "cell": {"a": 5.629, "b": 7.887, "c": 12.687}, "sites": [["Ca", "4d", 0.1502, 0.2359, 0.25], ["Ca", "8e", 0.3694, 0.6154, 0.604], ["Ni", "8e", 0.1177, 0.5216, 0.0845], ["Si", "4c", 0.0956, 0.25, 0], ["Si", "4d", 0.3166, 0.584, 0.25]]}}, "notes_on_the_results": {"notes": ["No lower state came from starting with parallel or opposed spins."]}, "run_times": {"relaxation_and_ground_state": ["The learned potential PET-OMat, first guess at the structure, which DFT may not use (28 atoms): 10 s on 4 vCPUs (AMD EPYC).", "r²SCAN single point (28 atoms, 16 k-points, spin-polarised): 56 s on 4 vCPUs (Intel Xeon).", "r²SCAN single point, 12 runs: from 18 s (28 atoms, 72 k-points, light settings) to 62 s (28 atoms, 60 k-points, spin-polarised, light settings) on 16 vCPUs (Intel Xeon), summing to 7.8 min.", "r²SCAN relaxation (28 atoms, 105 k-points, 5 steps): 46 s on 16 vCPUs (Intel Xeon).", "r²SCAN single point with band energies (28 atoms, 96 k-points, bands at 104 k-points): 74 s on 16 vCPUs (Intel Xeon).", "Together these used 2.7 vCPU-hours."]}}